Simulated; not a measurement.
{"formula": "CoPa4O10", "space_group": "I4/m", "property": "relaxed structure and formation energy", "method": {"name": "r²SCAN+U (U = 2.3 eV on Co)", "program": "dft", "known_error": "On oxides and halides with a U in our tests, it missed measured formation enthalpies by 0.03 eV per atom and volumes by 1% on average."}, "notes": ["A learned potential took the relaxation's first steps, and DFT finished it. No distortion of lower symmetry was looked for, except any that an order of spins or orbitals brings, so the crystal may be unstable against one.", "The values with spin–orbit coupling rest on a further run, with no atom moved and the spins started along c. All the others leave it out. With Pa to Cm we haven't tested the coupling's effect on the formation energy against measurement, and it can differ much between functionals and between programs.", "The hull is built from a list of measured and predicted phases of these elements, in the same method. Most of those were relaxed by a learned potential and then loosely by DFT, which in a few left the potential's cell as it was.", "The energies of the metals with a U, and of O₂, F₂ and Cl₂, each have a shift that is fitted to measured formation enthalpies.", "The states at the Fermi level are averaged over about 0.1 eV.", "A label such as O1 counts that element's sites, in the structure's order.", "The formation energy is relative to Co's fitted energy, tetragonal Pa and O₂'s fitted energy.", "Our list of phases has no other structure of this formula, so none was compared.", "Few compounds of Pa have been made, so a missing competing phase is likelier than usual.", "A partly filled 5f shell has several states in r²SCAN, and a calculation can end in one that is up to 0.1 eV per atom above the lowest, with another gap and another ranking of the magnetic orders.", "The moments on protactinium are the spins alone, without the orbital moment, which opposes the spin and is usually as large or larger. The real moments on protactinium, and their order, may be quite different, or they may vanish.", "Protactinium has no stable isotope, so this crystal is radioactive.", "r²SCAN+U can choose the wrong magnetic order, or give one to a crystal that really has none."], "caution": "Some of these results are doubtful; see the notes after them.", "structure": {"cell": {"a": 8.483, "c": 5.356}, "sites": [["Co", "2a", 0, 0, 0], ["Pa", "8h", 0.2044, 0.3978, 0], ["O", "4d", 0, 0.5, 0.25], ["O", "16i", 0.1003, 0.202, 0.2522]], "relaxed_in": "r²SCAN+U (U = 2.3 eV on Co)", "before_relaxation": {"source": "a calculated one from the Alexandria database", "space_group": "I4/m", "cell": {"a": 8.523, "c": 5.382}, "sites": [["Co", "2a", 0, 0, 0], ["Pa", "8h", 0.2041, 0.3976, 0], ["O", "4d", 0, 0.5, 0.25], ["O", "16i", 0.1005, 0.2031, 0.2533]]}}, "values": {"formation_energy_eV_per_atom": -3.601, "energy_above_hull_meV_per_atom": 90, "band_gap_eV": 0.0, "states_at_fermi_level_per_eV_per_atom": 0.45, "unenhanced_sommerfeld_coefficient_mJ_per_K2_per_mol_of_atoms": 1.05, "density_g_per_cm3": 9.85, "volume_Å3_per_atom": 12.85, "magnetic_order": "ferrimagnetic", "kind_of_order_is_decided_in_this_method": false, "net_moment_μB_per_formula_unit": 1.0, "formation_energy_with_spin_orbit_eV_per_atom": -3.624, "band_gap_with_spin_orbit_eV": 0.0, "states_at_fermi_level_with_spin_orbit_per_eV_per_atom": 0.65, "dimensions_of_bonding": 3, "is_polar": false, "nearest_neighbours_Å": {"Pa–O": 2.29, "Co–O": 2.34}, "neighbours": {"Co": "8 O at 2.34 Å [CoO₈ cube]", "Pa": "8 O at 2.29 to 2.36 Å [PaO₈ cube]", "O1": "4 Pa at 2.36 Å", "O2": "3 Pa (1 at 2.29, 1 at 2.31 and 1 at 2.32 Å) and 1 Co at 2.34 Å"}, "shortest_distances_of_other_pairs_Å": {"Pa–Pa": 3.75, "Co–Pa": 3.77}, "lowest_mixture_of_other_formulas": [{"formula": "Pa2O5", "space_group": "R-3m", "share_of_atoms": 0.933, "formation_energy_eV_per_atom": -3.954, "structure_is_from": "our own calculations"}, {"formula": "Co", "share_of_atoms": 0.067}], "energy_above_that_mixture_meV_per_atom": 90}, "notes_on_the_results": {"notes": ["Through its 8 O, Co shares edges with 12 Pa. Through its 8 O, Pa shares edges with 3 Co and 9 Pa.", "The lowest calculated mixture of competing phases rests on the fitted energy of Co, with which that metal's compounds are usually off by 0.1 eV for each of its atoms, and seldom by over 0.3. Alloys and other metal-rich compounds of Co are left out in r²SCAN+U, and one of them might lower the mixture.", "The magnetic order is undecided, since the lowest states are too close to rank with confidence.", "The Co ions lie on a symmetry axis and, by a rough count from the net moment, may have their d level partly filled. Uniform strains that split it led to no clearly lower state, but no run started from a Jahn–Teller distortion that alternates from ion to ion. So r²SCAN+U could have missed a gap that needs such a distortion, or an order of the orbitals or charges.", "Occupations of the d shells' natural orbitals, out of 1 for each spin, with U = 2.3 eV on Co: Co, majority 1.00 × 5 and minority 1.00 × 2, 0.09 × 3.", "The electrons with a U may settle in several states, and this is the lowest that a search found in this cell.", "Its Fermi level lies about 0.4 eV above a gap of about 3.2 eV, with 2 electrons between them for every 15 atoms. r²SCAN puts the filled 5f levels of protactinium too high and the empty ones too low, which can close a gap, and then makes its magnetic order unreliable.", "Spin–orbit coupling's change in the states at the Fermi level is so large that it may come from a sharp peak in the density of states, and is then unreliable.", "The crystal comes out as a metal with its U, which suits insulators: a U favours moments, and an order of charges or orbitals that would open a gap can be missed."]}, "run_times": {"relaxation_and_ground_state": ["The learned potential PET-OMat, first guess at the structure, which DFT may not use (15 atoms): 12 s on 4 vCPUs (AMD EPYC).", "r²SCAN+U single point, 14 runs (15 atoms): from 13 s (96 k-points, light settings) to 60 s (96 k-points, spin-polarised, light settings) on 4 vCPUs, summing to 9.4 min.", "r²SCAN+U single point, 9 runs (spin-polarised): from 36 s (30 atoms, 48 k-points, light settings) to 8.8 min (30 atoms, 96 k-points, light settings) on 16 vCPUs, summing to 30 min.", "r²SCAN+U search for the lowest filling of the orbitals, 2 runs (15 atoms, 3×3×3 k-mesh, spin-polarised, light settings): 23 s to 6.5 min each on 4 vCPUs.", "r²SCAN+U relaxation, 6 runs (15 atoms, spin-polarised): from 2.7 min (500 k-points, 2 steps) to 14 min (256 k-points, 11 steps) on 16 vCPUs, summing to 34 min.", "r²SCAN+U single point with band energies, 2 runs (15 atoms, 500 k-points, spin-polarised): 41 s (bands at 31 k-points) and 42 s (bands at 191 k-points) on 16 vCPUs (AMD EPYC).", "r²SCAN+U single point with density of states (15 atoms, 6×6×6 k-mesh, 12×12×12 k-mesh for the density of states, spin-polarised): 77 s on 16 vCPUs (Intel Xeon).", "r²SCAN+U+SOC single point with density of states (15 atoms, 6×6×6 k-mesh, 12×12×12 k-mesh for the density of states): 4.9 min on 16 vCPUs (AMD EPYC).", "Together these used 20 vCPU-hours."]}}